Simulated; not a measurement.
{"formula": "V6FeCo", "space_group": "I4/mmm", "property": "Bader charges", "method": {"name": "r²SCAN, with Bader's analysis of the density", "program": "our DFT code", "known_error": "In our tests on over 100 crystals, our DFT code's and VASP's mean charges of an element differed by 0.01 e in the median, and by about 0.3 e at most, in perchlorates, where our DFT code's match a calculation with all the electrons."}, "notes": ["Sites are numbered by element in the order of the structure's list, and are given only where an element's atoms differ by 0.05 e or more.", "A Bader charge is not an oxidation state: in a salt it's usually smaller, and in an alloy it also counts how the atoms share the space.", "Our own script averages the atoms' charges, and gives any maximum of the density on a bond between two like atoms of a non-metal or metalloid to those atoms.", "Electrons between the atoms, as in an electride, count as an atom's unless the density has a maximum there.", "The remaining notes are on the crystal's structure and ground state.", "r²SCAN puts the magnetic metals Cr, Fe and Co too low in energy beside many of their compounds, so one that has been made can seem unstable, most of all where that element is among its competing phases.", "r²SCAN can give a metal moments that are too large, or that the real one lacks, and can choose the wrong order."], "caution": "The crystal's structure or ground state is in some doubt; see the notes after the results.", "structure": {"cell": {"a": 4.154, "c": 11.68}, "sites": [["V", "4e", 0, 0, 0.249], ["V", "8g", 0, 0.5, 0.1236], ["Fe", "2a", 0, 0, 0], ["Co", "2b", 0, 0, 0.5]], "relaxed_in": "r²SCAN", "starting_structure": "a calculated one from the Alexandria database"}, "values": {"mean_charges_e": {"V": 0.33, "Fe": -0.92, "Co": -1.06}, "charges_of_unlike_sites_e": {"V1": 0.13, "V2": 0.43}, "mean_basin_volumes_Å3": {"V": 11.8, "Fe": 14.8, "Co": 14.9}}, "ground_state": {"method": "r²SCAN", "program": "our DFT code", "energy_above_hull_meV_per_atom": 33, "magnetic_order": "antiferromagnetic", "kind_of_order_is_decided_in_this_method": false}, "notes_on_the_results": {"notes": ["The remaining notes are on the crystal's structure and ground state.", "Another structure of this formula, one built by analogy with a form of V₆FeNi, in space group Pm-3, lies 29 meV per atom below the crystal.", "The magnetic order is undecided, since the lowest states are too close to rank with confidence."]}, "run_times": {"this_property": ["Our DFT code, r²SCAN single point with Bader charges (16 atoms, 432 k-points, spin-polarised): 59 s on 16 vCPUs (Intel Xeon)."]}}